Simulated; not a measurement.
{"step": "Mo(NH2)Br4* → MoBr4* + NH2*", "face": "β-Mo₂N(001)", "about": "Part of a network of reactions for the thermal atomic layer deposition of Mo2N on itself. The slab was cut from the crystal at rev-vdW-DF2's lattice (a = 4.244, c = 7.987 Å), and is 10.3 Å thick, with its lowest 67% of atoms held and Mo and N outermost. In rev-vdW-DF2 it had the lowest surface energy of 12 endings with the film's own formula, of 8 low-index faces that aren't polar, each in its smallest cell. In rev-vdW-DF2's tests of this slab with Cl, CO and an adatom, a finer k-mesh than the energies' moved an energy of adsorption by up to 0.03 eV (1.3%), a wider cell (where the site was the same) by 0.01 eV (0.4%), and more held layers by 0.01 eV (0.6%), where the percentages are of those energies' mean size. In rev-vdW-DF2 3.5% of the bulk crystal's phonon modes are imaginary, down to 125i cm⁻¹, so it may distort, though this slab didn't. By that functional's static energies this ending would take up more N wherever the film is stable, so a lone fragment here binds to a face that would probably be partly covered. Vibrations are taken on a rigid slab, so by the reduced mass the stretch of a bond to one of its N, other than H's, can be a quarter or more too low. The film is taken to be this form of the crystal, though it may grow in another, or be amorphous.", "method": "Plane-wave PAW DFT in our DFT code. rev-vdW-DF2 made the structures and vibrations, from starts that learned potentials proposed, and r²SCAN+rVV10, optB88-vdW and RPBE are single points on those structures. optB88-vdW is close kin to rev-vdW-DF2, so their agreement shows little, and RPBE has no dispersion, so it binds large fragments too weakly. A star marks what is adsorbed. Each fragment is alone in its cell on a clean face, where a film that grows is crowded and rough. Energies are electronic, with no zero-point energy unless they say so. The slab is Mo72N36, with its lowest 72 atoms held, in a cell of 1.08 nm² by 27.5 Å, with a dipole correction. Its k-mesh is 2×2 shifted for structures and 3×3 shifted for energies, which are extrapolated from a Gaussian smearing of 0.2 eV. Each energy had a search for lower electronic states. rev-vdW-DF2's also tested for a magnet, and the other methods have spin only where it found one. Wavenumbers are with the slab held still, so by the reduced mass the stretch of a bond to one of its atoms is too low, by up to about half where that atom is much the lighter. Reactants and products are each at their lowest found, and apart, from runs that aren't among those timed here. For a metal complex that any cycle doses, a whole silane, H2, O2, O3 and N2O, that is only among the forms in which it lands from the gas. Atoms count as bonded within 1.22 times the sum of their covalent radii plus 0.1 Å, and hollows of different stacking aren't told apart.", "search": "The learned potential PET-MAD began 18 scans and 40 guesses with the bonds half made, and refined the lowest, which it also tried at 24 other places. Another learned potential climbed from 32 copies of the lowest tops. DFT tried 2 of the lowest paths, and a lower one may exist. Moves between sites and conformers are taken to be faster than the step. One calculator jumped between all these structures, which is the likely cause of any warning on its trajectory's energy.", "known_errors": ["Against 15 barriers of small molecules on Ru, Rh, Ir and NiAl, derived from measurements (three are those of functionals that match molecular beams, one of them RPBE), the mean absolute error was 0.41 eV (46% of the mean size) in rev-vdW-DF2, 0.50 (55%) in r²SCAN+rVV10, 0.35 (39%) in optB88-vdW and 0.16 (18%) in RPBE. On average rev-vdW-DF2 put the 7 from the gas 0.56 eV (77%) too low, the 5 splittings on the surface 0.29 eV (31%) too low and the 3 recombinations 0.28 eV (22%) too high. In rev-vdW-DF2, 29 differences between them of over 0.2 eV (0.87 on average) were 58% off, and 86% had the right sign. So rev-vdW-DF2 missed our pass mark (0.2 eV and 25%, with differences under 50% off and 85% right in sign). RPBE met it. Trends between faces are barely tested. No measured case had a halogen, a precursor or a large ligand, or was on Mo or a silicide.", "In all 26 whole reactions that were checked against tabulated enthalpies (of metal halides, carbonyls and RuO₄), all four methods put the way from the gaseous precursor to the film too far uphill, by a mean 1.6 to 1.9 eV a molecule (47% to 57% of the mean size). Their spread doesn't show this error, and how it's shared among the steps is unknown.", "A random 162 steps were searched again on PET-MAD alone, about three times as hard and from another seed. In rev-vdW-DF2 its top was over 0.1 eV lower (about 14% of a typical barrier) in 24, and that much higher in 11. Only 10 of the lower ones were converged saddles that lead to the products, and those were at most 0.5 eV lower.", "As a test of the program alone, VASP made r²SCAN+rVV10 single points on the same structures for 1099 steps of smaller fragments without spin. Its barriers differed from our DFT code's by a mean 0.004 eV (0.6% of their mean size), and by at most 0.03."], "outcome": "The top is a saddle that was converged on DFT's forces, with a negative curvature along its mode. DFT relaxations from its two sides gave the structures before and after it. Those could stop at 0.05 eV/Å, so either may be a shelf and no true minimum.", "top_above_the_reactants_eV": {"rev-vdW-DF2": 0.83, "r²SCAN+rVV10": 1.1, "optB88-vdW": 0.8, "RPBE": 0.93, "range": "0.30 eV, 33% of their mean size (0.30 eV without RPBE)"}, "reaction_energy_eV": {"rev-vdW-DF2": -0.35, "r²SCAN+rVV10": -0.51, "optB88-vdW": -0.51, "RPBE": -0.23, "range": "0.28 eV, 70% of their mean size (0.16 eV without RPBE)", "signs": "agree"}, "rates": {"about": "By transition-state theory, at kT/h over the highest in free energy of the top and the two sides, with no tunnelling, diffusion or count of equivalent paths. Where two fragments meet, a constant is per site, and is to be multiplied by both coverages. The adsorbate's atoms vibrate harmonically on a rigid slab, with imaginary modes and those under 50 cm⁻¹ raised to that, which understates the entropy of what is loosely bound.", "°C": [200, 300, 400], "forward": {"rev-vdW-DF2_zero_point_change_to_the_top_eV": -0.03, "rev-vdW-DF2_prefactor_over_the_top_at_300_°C_per_s": "6.0e+12", "log10_rate_constant_per_s": {"rev-vdW-DF2": [4.2, 5.8, 6.8], "r²SCAN+rVV10": [1.4, 3.4, 4.8], "optB88-vdW": [4.6, 6.0, 7.1], "RPBE": [3.2, 4.9, 6.1], "range": [3.2, 2.6, 2.3], "range_without_RPBE": [3.2, 2.6, 2.3]}}, "backward": {"rev-vdW-DF2_zero_point_change_to_the_top_eV": -0.01, "rev-vdW-DF2_prefactor_over_the_top_at_300_°C_per_s": "4.5e+12", "log10_rate_constant_per_s": {"rev-vdW-DF2": [0.2, 2.4, 3.9], "r²SCAN+rVV10": [-4.4, -1.4, 0.7], "optB88-vdW": [-1.2, 1.2, 2.9], "RPBE": [0.4, 2.5, 4.0], "range": [4.8, 3.9, 3.3], "range_without_RPBE": [4.6, 3.8, 3.2]}}}, "in_rev-vdW-DF2": {"apart": {"Mo(NH2)Br4*": "Mo to 4 Mo; Br to 1 Mo (×3); N to 1 Mo", "MoBr4*": "Mo to 1 Mo; Br to 1 Mo (×4)", "NH2*": "N to 2 Mo"}, "along_the_path": {"before": {"eV_against_the_top_on_the_structures_mesh": -0.77, "parting_Mo1–N6_Å": 2.1, "bonded": "Mo to 4 Mo; Br to 1 Mo (×3); N to 1 Mo"}, "top": {"eV_against_the_top_on_the_structures_mesh": 0.0, "parting_Mo1–N6_Å": 2.5, "bonded": "Mo to 4 Mo; Br to 1 Mo (×3); N to 2 Mo"}, "after": {"eV_against_the_top_on_the_structures_mesh": -0.51, "parting_Mo1–N6_Å": 3.41, "bonded": "Mo to 4 Mo; Br to 1 Mo (×3); N to 2 Mo"}}, "at_the_top": {"bonds_to_the_slab_Å": {"Mo1–Mo(s)": [2.56, 2.92, 3.05, 3.34], "Br2–Mo(s)": [2.57], "Br4–Mo(s)": [2.58], "Br5–Mo(s)": [2.6], "N6–Mo(s)": [2.14, 2.53]}, "own_bonds_Å": {"Mo1–Br2": 2.63, "Mo1–Br3": 2.55, "Mo1–Br4": 2.64, "Mo1–Br5": 2.63, "Mo1–N6": 2.5, "N6–H7": 1.03, "N6–H8": 1.02}, "bader_charge_e": -1.34, "bader_charges_e": {"Mo1": 0.97, "Br2": -0.45, "Br3": -0.5, "Br4": -0.46, "Br5": -0.46, "N6": -1.19, "H7": 0.38, "H8": 0.37}, "work_function_eV": {"clean": 4.15, "with_it": 5.19}, "d_band_centre_of_the_bonded_atoms_when_clean_eV": -0.31, "largest_move_of_a_slab_atom_Å": 0.36, "wavenumbers_cm-1": "184i 39 46 63 71 99 101 112 115 133 150 162 172 183 207 237 246 453 595 696 785 1489 3312 3429", "structure_Å": "Mo1 0.00 0.00 1.85; Br2 -1.73 1.94 2.30; Br3 -0.52 -0.53 4.30; Br4 1.99 -1.69 2.22; Br5 1.73 1.91 2.39; N6 -1.26 -2.14 1.59; H7 -0.47 -2.60 2.06; H8 -2.03 -2.09 2.26; Mo(s) -1.16 -0.98 -0.21; Mo(s) 1.75 1.95 -0.21; Mo(s) -1.20 1.90 -0.21; Mo(s) 1.81 -0.93 -0.24; Mo(s) -1.30 -3.89 -0.23"}}, "doubts": ["Some of these results are doubtful; see the notes after them."], "notes_on_the_results": {"doubts": ["Mo(NH2)Br4* has a moment in r²SCAN+rVV10 that differs from rev-vdW-DF2's by over 2 μB, so that energy may include the slab's own magnetism.", "MoBr4* has a moment in r²SCAN+rVV10 that differs from rev-vdW-DF2's by over 2 μB, so that energy may include the slab's own magnetism."]}, "run_times": ["a search for a fragment's poses with the learned potential PET-MAD (116 atoms): 694 s on 16 vCPUs (AMD EPYC).", "a search for a step's saddles with the learned potential PET-MAD (116 atoms): 1,261 s on 16 vCPUs (Intel Xeon).", "rev-vdW-DF2 search for a saddle and its ends in our DFT code, with the learned potential PET-MAD choosing the steps, 2 runs (116 atoms): 920 to 2,958 s each on 16 vCPUs (AMD EPYC, Intel Xeon).", "rev-vdW-DF2 relaxation of a slab in our DFT code (108 atoms): 56 s on 16 vCPUs (AMD EPYC).", "rev-vdW-DF2 single point on a slab in our DFT code, with a search for lower electronic states, 3 runs (108 to 116 atoms): 31 to 1,487 s each on 16 vCPUs (AMD EPYC, Intel Xeon).", "r²SCAN+rVV10 single point on a slab in our DFT code, with a search for lower electronic states, 2 runs (108 to 116 atoms): 227 to 493 s each on 16 vCPUs (AMD EPYC, Intel Xeon).", "optB88-vdW single point on a slab in our DFT code, with a search for lower electronic states, 2 runs (108 to 116 atoms): 95 to 203 s each on 16 vCPUs (Intel Xeon).", "RPBE single point on a slab in our DFT code, with a search for lower electronic states, 2 runs (108 to 116 atoms): 78 to 122 s each on 16 vCPUs (AMD EPYC, Intel Xeon).", "searches for saddles and their ends with a learned potential, and not DFT (116 atoms): 20 s on one shared H100.", "rev-vdW-DF2 force constants of an adsorbate by finite differences in our DFT code, 2 runs (116 atoms): 647 to 905 s each on 16 vCPUs (Intel Xeon)."]}